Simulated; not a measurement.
{"film": "amorphous InGaZnO₄ of low density (5.24 g/cm³)", "defect": "one added H", "method": "Plane-wave PAW DFT in VASP 6.6.1, with the potentials In_d, Ga_d_GW, Zn, O and H, at 450 eV, in a periodic amorphous cell of about 72 metal atoms, made self-consistent at the one k-point (¼, ¼, ¼). Each run begins with a rough one in PBEsol, which in a charged cell gives a BRMIX warning, as it starts from neutral atoms. Every run is a single point at a structure that r²SCAN relaxed in our DFT code, in a cell that a learned potential had quenched. A defect's structure is a minimum from a search about one site. It needn't be the lowest there, nor its charge the stable one. The cell has one defect for about 100 O, and a uniform background cancels any charge. Its O are matched to the perfect film's by the least movement, which also names any vacant site, and a distance from the defect is from the nearest of that site and its H. r²SCAN and LAK are meta-GGAs, and HSE06 is a screened hybrid. A shift is a core electron's binding energy, as XPS sees it, less its element's mean in the perfect cell. An initial-state shift has no hole, and is that of the depth of r²SCAN's 1s level, for the metals too. A shift with the hole comes from the cost in total energy of taking an electron from one atom's O 1s, In 3d, Ga 2p or Zn 2p shell and out of the cell, while the valence electrons relax, without spin, and the atoms and the other core electrons are held. That cost less the 1s level's depth is set against its mean over eight O, or two atoms of that metal, drawn at random from the perfect cell, and the difference is added to the initial-state shift. A defect's cell is aligned with the perfect one on the levels of the half of the atoms that lie furthest from the defect. The atoms described are any hydroxyl's O, the nearest metal to any H on metal and, where electrons are trapped, the nearby metal or pair of metals whose spheres gain most s electrons in r²SCAN. Beside an H, those must also match the metals that hold the electrons in our DFT code. If that leaves no O or no metal, the most changed one is added, which is that within 4 Å whose 1s level the defect moves most, up or down. In, Ga and Zn count as bonded to O within 2.65, 2.35 and 2.5 Å, and to H within 2.45, 2.2 and 2.25, and H to O within 1.3.", "film's_making": "The film is modelled by 8 cubic, periodic and stoichiometric cells of 168 atoms, with no surface and no hydrogen of their own. A learned potential cooled each from a melt, at 10 K/ps from 1,900 to 700 K, in a swollen box that it then released, which left it less dense, with wider voids. r²SCAN relaxed the cells to zero pressure, though a cube keeps a shear stress of about 1 GPa, and aged them: it put a vacancy (neutral, and +2) or a proton at each O, or a hydride beside each metal atom, relaxed, undid that and relaxed again, and kept any form that was over 0.04 eV lower with no O–O or metal–metal bond. A wider search can still find lower ones. A sputtered or ALD film isn't made so, and its structure may differ.", "known_errors": "An initial-state shift can have the wrong sign beside a defect: in our first 450 or so defects, r²SCAN's hole added 0.4 to 1.0 eV at a hydroxyl, and took 0.3 to 1.0 eV from a metal with trapped electrons, 0.2 ± 0.1 from a hydride's metal and 0.1 ± 0.2 from an O beside a vacancy. Beside a charged defect that was alone, with no free carriers, the shifts would be roughly 0.2 eV higher for each positive charge and lower for each negative one, which can be 100% of them, and that isn't added. The few drawn atoms leave the zero of the shifts with a hole unsure by about 0.04 eV, or 8% of a shift of 0.5 eV. In five defects' cells, a cutoff of 600 eV or four k-points moved r²SCAN's shifts by at most 0.01 eV, or 2% of their mean size. Between gases, such shifts were within about 5% of those of PySCF with all electrons, though each metal had only two or three gases. No larger cell was tried, and no second code has repeated a film.", "lab_check": "Against hydroxyls' measured O 1s shifts in eight crystalline hydroxides and oxyhydroxides, r²SCAN's were 14% (0.16 eV) off on average, mostly too small, which passes our bar of 25%. LAK's and HSE06's were 12% off. In amorphous InGaZnO₄, ZnGa₂O₄ and ZnAl₂O₄, seven separations of O 1s from a metal's line, less the same in that metal's own oxide, were 92% (0.23 eV) off in r²SCAN, which misses that bar, though the sources themselves scatter by 0.1 to 0.3 eV. The shifts of metal–metal bonds in GaSe and InSe had the right sign and were 33% too small, but are too few for a test. No shift at a vacancy or a hydride was checked.", "series": "XPS shifts: added H atoms in amorphous InGaZnO₄ of low density (5.24 g/cm³)", "cell": {"name": "cell 2, site 101", "atoms_with_no_defect": "In24 Ga24 Zn24 O96", "side_Å": 13.11, "film's_density_g/cm³": 5.24}, "charge": "−1", "hydrogen_is": "H on metal", "atoms_within_4_Å_of_the_defect_or_described_below,_by_their_numbers_in_this_cell,_xyz_in_Å": "H 168: 0.00 0.00 0.00; Zn 56: -0.69 -1.07 0.98; Zn 62: 1.22 1.16 -0.40; O 163: -0.17 0.29 -2.51; O 101: -0.99 0.51 2.29; O 85: 2.34 -0.37 -0.98; O 158: -0.35 2.55 -0.21; Ga 32: -1.54 1.91 1.13; O 130: 0.41 -2.71 -0.91; O 164: 2.28 1.32 1.33; O 100: -2.22 -1.96 0.09; Zn 66: -0.82 2.11 -2.07; In 5: 1.22 -1.42 -2.44; O 114: 0.26 -2.27 2.15; O 121: -2.95 1.11 0.09; In 13: 1.01 1.53 2.98; Zn 48: 3.42 -0.49 0.79; Ga 42: -1.38 -3.12 -1.03; Zn 71: -3.47 -0.68 -0.60; In 18: 1.43 -3.35 0.87; O 72: 2.44 2.76 -1.22; O 89: -0.16 3.15 2.36; In 8: -1.59 -0.67 -3.57", "about_this_form": ["This form came from a search for H on metal, which usually isn't the lowest at this charge: in r²SCAN a hydroxyl beside a metal–metal bond is often lower."], "atoms": [{"line": "O 1s of atom 100", "is": "the most changed O within 4 Å", "neighbours_(and_how_many_O_each_metal_has)": "Ga at 1.82 Å (4 O), Zn at 1.92 Å (4 O), Zn at 1.98 Å (3 O)", "from_the_defect_Å": 2.96, "in_the_perfect_film": "Ga at 1.84 Å (4 O), Zn at 1.88 Å (4 O), Zn at 1.93 Å (4 O)", "moved_from_there_Å": 0.18, "initial-state_shift_in_r²SCAN_eV": -0.33, "of_which_the_change_from_the_perfect_film_eV": -0.4, "shift_with_the_hole_eV": {"r²SCAN": -0.27, "LAK": -0.26, "HSE06": -0.3}}, {"line": "Zn 2p of atom 56", "is": "the nearest metal to an H on metal", "neighbours": "O at 1.93, 1.98 and 2.08 Å; H at 1.60 Å; nearest metal Ga at 2.94 Å", "from_the_defect_Å": 1.6, "in_the_perfect_film": "O at 1.88, 1.90, 2.04 and 2.21 Å; nearest metal Ga at 2.72 Å", "moved_from_there_Å": 0.78, "initial-state_shift_in_r²SCAN_eV": -0.09, "of_which_the_change_from_the_perfect_film_eV": -0.36, "shift_with_the_hole_eV": {"r²SCAN": -0.39, "LAK": -0.44, "HSE06": -0.43}}], "other_atoms_within_4_Å": {"columns": "the atom (and its neighbours), its distance from the defect in Å, its initial-state shift in r²SCAN, and the change in that from the perfect film, in eV", "rows": ["Zn 62 (4 O and 1 H, was 4 O) 1.73 -0.08 -0.01", "O 163 (In2Zn) 2.53 -0.21 -0.03", "O 101 (InGa2Zn) 2.55 0.39 -0.32", "O 85 (In2Zn2) 2.56 -0.47 -0.17", "O 158 (GaZn3, was GaZn2) 2.58 0.12 0.20", "Ga 32 (5 O) 2.70 0.00 0.09", "O 130 (In2Ga) 2.89 -0.09 -0.09", "O 164 (In2Zn2) 2.96 0.07 -0.04", "Zn 66 (4 O) 3.07 -0.05 0.08", "In 5 (6 O) 3.08 0.11 0.09", "O 114 (In2Zn) 3.14 -0.48 -0.22", "O 121 (InGaZn) 3.16 -0.62 0.05", "In 13 (5 O) 3.51 -0.09 -0.05", "Zn 48 (5 O) 3.54 -0.30 0.09", "Ga 42 (4 O) 3.56 -0.12 -0.12", "Zn 71 (4 O) 3.59 -0.22 -0.05", "In 18 (4 O) 3.75 0.21 0.04", "O 72 (In2GaZn) 3.88 0.07 -0.02", "O 89 (InGaZn2) 3.94 -0.44 -0.17", "In 8 (5 O) 3.97 0.00 -0.03"]}, "initial-state_shifts_in_r²SCAN_of_the_cell's_96_O": {"mean_change_from_the_perfect_film_of_the_11_within_4_Å_eV": -0.11, "greatest_eV": {"here": 0.9, "at_the_same_sites_in_the_perfect_film": 0.97}, "number_over_+0.8_eV": {"here": 1, "at_the_same_sites_in_the_perfect_film": 1}}, "rough_addition_to_the_shifts_beside_the_defect_if_it_were_alone,_with_no_background_or_free_carriers,_as_a_point_charge_in_the_film's_calculated_static_permittivity_eV": -0.26, "mean_seconds_for_one_hole_on_16_vCPUs,_with_the_last_two_starting_from_r²SCAN's_orbitals": {"the start in PBEsol": 320, "r²SCAN": 464, "LAK": 554, "HSE06": 2999}, "run_times": ["r²SCAN ground state, with core levels and field gradients, in VASP, 2 runs (168 to 169 atoms): 549 to 1,088 s each on 16 vCPUs (AMD EPYC, Intel Xeon).", "single points with a core hole in r²SCAN, then LAK, then HSE06, in VASP, 2 runs (169 atoms): 3,894 to 4,783 s each on 16 vCPUs (AMD EPYC).", "LAK ground state, with core levels and field gradients, in VASP (169 atoms): 614 s on 16 vCPUs (Intel Xeon).", "HSE06 ground state, with core levels and field gradients, in VASP (169 atoms): 2,474 s on 16 vCPUs (Intel Xeon)."]}